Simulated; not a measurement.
{"formula": "Cs2ZnP2Se6", "space_group": "P-1", "property": "band gap", "method": {"name": "HSE06, without phonons or spin–orbit coupling, but for the values that name the coupling", "program": "dft", "known_error": "In our tests on 150 semiconductors to which it gave 1 to 4 eV, HSE06 missed the measured gap by 0.3 eV on average, and was up to about 1 eV too narrow in ionic ones."}, "notes": ["Coordinates of k are in the reciprocal axes of the conventional cell."], "structure": {"cell": {"a": 7.676, "b": 7.634, "c": 12.689, "alpha": 104.26, "beta": 96.4, "gamma": 109.75}, "sites": [["Cs", "2i", 0.0971, 0.2593, 0.3997], ["Cs", "2i", 0.198, 0.4035, 0.1079], ["Zn", "2i", 0.452, 0.0329, 0.7513], ["P", "2i", 0.3474, 0.8918, 0.9712], ["P", "2i", 0.412, 0.8374, 0.4626], ["Se", "2i", 0.1338, 0.7767, 0.3711], ["Se", "2i", 0.2205, 0.0348, 0.8705], ["Se", "2i", 0.2432, 0.9041, 0.1278], ["Se", "2i", 0.3214, 0.6066, 0.8773], ["Se", "2i", 0.4083, 0.7245, 0.6075], ["Se", "2i", 0.4148, 0.2594, 0.6493]], "relaxed_in": "r²SCAN+rVV10", "starting_structure": "a calculated one from the Materials Cloud three-dimensional crystals database, as copied in the data set Massive Atomic Diversity"}, "values": {"band_gap_eV": 2.88, "gap_type": "indirect, but nearly direct", "valence_top_at": "zone-boundary point k = (0.5, 0, 0)", "conduction_bottom_at": "Γ", "least_direct_gap_eV": 2.89, "least_direct_gap_at": "Γ", "band_gap_with_spin_orbit_eV": 2.87}, "ground_state": {"method": "r²SCAN+rVV10", "program": "dft", "energy_above_hull_meV_per_atom": 0, "band_gap_eV": 2.22, "magnetic_order": "none"}, "notes_on_the_results": {"notes": ["The gap with spin–orbit coupling is HSE06's, less the 0.01 eV that the coupling takes from the gap in r²SCAN on this structure."]}, "run_times": {"this_property": ["HSE06 single point with band energies (22 atoms, 18 k-points, bands at 8 k-points): 40 s on 32 vCPUs (AMD EPYC).", "r²SCAN single point (22 atoms, 18 k-points): 28 s on 4 vCPUs (AMD EPYC).", "r²SCAN single point (22 atoms, 75 k-points): 29 s on 16 vCPUs (AMD EPYC).", "r²SCAN single point with band energies, 3 runs (22 atoms, 18 k-points): from 13 s (bands at 15 k-points) to 34 s (bands at 95 k-points) on 16 vCPUs (AMD EPYC), summing to 74 s.", "r²SCAN+SOC single point with band energies (22 atoms, 18 k-points, with a search for the band edges over many further k-points): 32 s on 16 vCPUs (AMD EPYC).", "Together these used 59 vCPU-minutes.", "Of these, the runs added for a study of the band edges with spin–orbit coupling (methods run: r²SCAN, r²SCAN+SOC) used 38 vCPU-minutes.", "A calculation may also rest on runs that weren't added for it."]}}